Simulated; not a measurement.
{"formula": "Nb2Pd3Se8", "space_group": "Pbam", "property": "point defect", "of": {"defect": "Pd on Nb's site"}, "method": {"name": "HSE06 supercell at one k-point, with the atoms held where r²SCAN left them after a search in PBEsol, and corrected for its size", "program": "VASP 6.6.1, with our DFT code for the band gap and the permittivities, and pydefect 0.10.1 for the correction"}, "notes": ["Charges from +3 to −3 were calculated, in a supercell of 78 atoms whose images lie 10.8 Å apart. There, at one mean-value k-point, away from Γ, VASP relaxed 24 defect structures with PBEsol, and then, with r²SCAN, the best at each charge that the defect held. A relaxation stops, often at its first step in the second functional, once it is predicted to gain under 4 meV more in the first or 8 meV in the second, and that gain is counted. One that runs out of steps may have up to 50 meV left. The size correction (after Kumagai and Oba) uses a static permittivity of 12.9 to 19.2 by axis.", "Each charge's spin was chosen at a k-point that splits degenerate levels, and in PBEsol unless another came close there, so a higher one may be the true one. Only the nearest neighbours are listed, so longer bonds may be left out."], "caution": "Some of these results are doubtful; see the notes after them.", "structure": {"cell": {"a": 11.029, "b": 15.384, "c": 3.592}, "sites": [["Pd", "2a", 0, 0, 0], ["Pd", "4g", 0.1398, 0.2776, 0], ["Nb", "4h", 0.2, 0.8776, 0.5], ["Se", "4g", 0.0316, 0.8427, 0], ["Se", "4g", 0.2227, 0.0011, 0], ["Se", "4h", 0.0672, 0.3756, 0.5], ["Se", "4h", 0.2341, 0.7131, 0.5]], "relaxed_in": "r²SCAN", "starting_structure": "a calculated one from the Materials Project"}, "values": {"host_band_gap_eV": 1.01, "stable_charges": null, "transition_levels": [{"charges": "+1/0", "above_valence_band_eV": null, "below_conduction_band_eV": null}, {"charges": "0/-1", "above_valence_band_eV": 0.66, "below_conduction_band_eV": 0.35}]}, "ground_state": {"method": "r²SCAN", "program": "our DFT code", "energy_above_hull_meV_per_atom": 0, "magnetic_order": "none"}, "notes_on_the_results": {"notes": ["VASP then ran HSE06 on seven of the defect's structures and on the perfect cell, with the atoms held. Those are the states that were stable in r²SCAN or might become so, with any other spin that lay lowest in PBEsol but that neither of the two could hold, and the hybrid hasn't tested any other charge. The valence-band top is the perfect cell's highest level, moved by r²SCAN's step from its k-point to the true top, and the gap of 1.0 eV is HSE06's by our DFT code.", "A carrier is widely spread in the hybrid. In so small a cell its exchange with itself and the size correction then make its level too deep, so that isn't settled.", "A charge of +2 isn't counted, since its last carriers are probably the band's own, which only so small a cell holds near the defect.", "As the Fermi level rises through the gap, the defect's charge seems to go from +2 to +1, then 0, then −1. (+2/+1) isn't settled, and came out 0.07 eV above the valence-band top and 0.94 eV below the conduction-band bottom. (+1/0) isn't settled, and came out 0.31 eV above the valence-band top and 0.70 eV below the conduction-band bottom. (0/−1) lies 0.66 eV above the valence-band top and 0.35 eV below the conduction-band bottom.", "Counting from the valence-band top, the study from r²SCAN's energies, in the same gap, has (+1/0) at 0.18 eV; (0/−1) at 0.73 eV.", "At a charge of −1, it has 6 Se at 2.55 to 2.69 Å and 2 Pd at 3.09 Å, where Nb had 6 Se at 2.56 to 2.64 Å and 2 Pd at 2.95 Å. At a charge of 0, with one unpaired electron and 45% of the atoms' spin on two Pd and one Se, it has 6 Se at 2.54 to 2.66 Å and 2 Pd at 2.93 to 3.15 Å, where Nb had 6 Se at 2.56 to 2.64 Å and 2 Pd at 2.95 Å. At a charge of +1, with two unpaired electrons and 56% of the atoms' spin on three Pd and two Se, it has 6 Se at 2.57 to 2.64 Å and 2 Pd at 2.98 Å, where Nb had 6 Se at 2.56 to 2.64 Å and 2 Pd at 2.95 Å. At a charge of +2, with one unpaired electron and 55% of the atoms' spin on one Pd and three Se, it has 6 Se at 2.55 to 2.65 Å and 2 Pd at 2.90 to 3.00 Å, where Nb had 6 Se at 2.56 to 2.64 Å and 2 Pd at 2.95 Å.", "At a charge of +2 and +1 a carrier has a wide orbital, which in so small a cell gains up to 0.07 eV too much by exchange with itself, so it may be bound that much less.", "Where Pd has a partly filled d or f shell, its levels are less sure, since its structures and spins come from semilocal functionals, and a hybrid too can misplace such a shell. This method has missed carriers that trap themselves on low-spin Co in its oxides, so it may miss one on Pd here, and a level near a band edge may in truth be deeper. That near the valence-band top, and at so high a charge, (+2/+1) may not lie in the gap at all, given the error of the correction for the cell's size.", "In r²SCAN another spin lay about as low at a charge of −1. The hybrid may not have been run with that spin, so such a charge may be more stable than it seems here.", "The remaining notes are on the crystal's structure and ground state.", "At its size, the gap in r²SCAN is typically 20 to 40% too narrow, by our tests, and can be under half the real one."], "on_the_method": {"known_error": "This sort of defect wasn't checked systematically, but donors' levels deeper than 0.1 eV were 0.3 eV from measured ones on average, and anion vacancies' 0.5 eV."}}, "run_times": {"this_property": ["Our DFT code, r²SCAN single point (26 atoms, 20 k-points): 37 s on 4 vCPUs (Intel Xeon).", "Our DFT code, HSE06 single point with band energies (26 atoms, 24 k-points, bands at 4 k-points): 7.4 min on 32 vCPUs (Intel Xeon).", "Our DFT code, HSE06 single point (26 atoms, 24 k-points): 7.0 min on 32 vCPUs (Intel Xeon).", "Our DFT code, r²SCAN single point with band energies (26 atoms, 32 k-points, bands at 4 k-points): 84 s on 4 vCPUs (Intel Xeon).", "Our DFT code, r²SCAN DFPT Γ-point phonons, permittivity and Born charges with their ground state (26 atoms, 72 k-points, further k-points of its own for the field's response): 11 min on 16 vCPUs (Intel Xeon).", "pydefect, finite-size charge corrections, 40 runs: 2 to 4 s each on 4 vCPUs, summing to 84 s.", "Its runs, timed or not, include those on the perfect crystal, and the semilocal search for the defect's structures."]}}